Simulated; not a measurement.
{"formula": "BaMgAs2", "space_group": "I4/mmm", "property": "orbital make-up of the electronic states", "method": {"name": "r²SCAN+rVV10, with Löwdin's projections of the states", "program": "our DFT code", "known_error": "In our tests on 61 crystals, our DFT code and VASP agreed within 0.05 eV on a centre and 1 point on a share nine times in ten, but another choice of orbitals often changes a share by 10 to 60% of itself, and typically moves a centre by 0.1 eV, or by 0.3 for an early metal's d and 0.7 for a metal's p."}, "notes": ["Our DFT code projects the states on free atoms' orbitals, made orthogonal by Löwdin's method, and our own script averages over energy, so counts and shares are approximate.", "A shell's centre is the mean energy of the middle 80% of its filled states, over all its element's atoms, and its marks are the means around their 10% and 90% points. Its count includes its share of the bonds, so a formally empty shell has one too.", "Energies are from the Fermi level, and states are counted down to −17 eV. A shell may have gaps between its marks, so its centre is a mean and needn't be a level. Weight in a distant band can pull a mark far out, and the centre too.", "Densities of states are of both spins, and are converged to about 5%, except beside narrow peaks and in dips. Those at the Fermi level are averaged over about 0.1 eV, so beside a steep edge they take in its tail.", "The rest of the states lies in shells that aren't named, such as most elements' outer s, or in no orbital, as between the atoms. Most metals' empty p shells aren't projected on, so their neighbours' counts and shares take in part of that weight.", "The empty d shell of Ba is projected on for the shares, and not for the counts.", "The d shell of Ba is wide enough to take in part of the neighbours' states, so its weight at the Fermi level can be too high.", "These states are calculated without spin–orbit coupling, which would split Ba 5p."], "values": {"filled_shells": {"Ba 5p": {"electrons_per_atom": 6.0, "centre_eV": -13.14, "lower_mark_eV": -13.4, "upper_mark_eV": -12.2}, "As 4s": {"electrons_per_atom": 1.8, "centre_eV": -10.02, "lower_mark_eV": -11.4, "upper_mark_eV": -7.2}, "As 4p": {"electrons_per_atom": 4.4, "centre_eV": -1.98, "lower_mark_eV": -4.3, "upper_mark_eV": -0.7}}, "states_at_the_fermi_level_per_eV_per_atom": 0.2, "mean_states_per_eV_per_atom_in_ranges_from_the_fermi_level": {"−1.5 to 0 eV": 0.63, "−0.3 to 0 eV": 0.28, "0 to 0.3 eV": 0.082, "0 to 1.5 eV": 0.11}, "shares_at_the_fermi_level_percent": {"As 4p": 63, "Ba 5d": 35, "As 4s": 1, "the rest": 1}, "states_at_the_fermi_level_per_eV_per_atom_of_its_element": {"Ba 5d": 0.29, "As 4s": 0.003, "As 4p": 0.26}}, "structure": {"cell": {"a": 4.23, "c": 23.799}, "sites": [["Ba", "4e", 0, 0, 0.1094], ["Mg", "4d", 0, 0.5, 0.25], ["As", "4c", 0, 0.5, 0], ["As", "4e", 0, 0, 0.317]], "relaxed_in": "r²SCAN+rVV10", "starting_structure": "a calculated one from the Open Quantum Materials Database"}, "ground_state": {"method": "r²SCAN+rVV10", "program": "our DFT code", "energy_above_hull_meV_per_atom": 90, "magnetic_order": "none"}, "notes_on_the_results": {"notes": ["Within 1.5 eV of the Fermi level the density of states, per eV and atom and averaged over about 0.1 eV, is highest (1.02) at −1.20 eV. It stays above half of that from −2.58 to −0.63 eV, which reaches beyond those 1.5 eV. Within 1.5 eV of the Fermi level it is lowest (0.082) at +0.10 eV.", "The remaining notes are on the crystal's structure and ground state.", "Another structure of this formula, one from Alexandria in space group Fmm2, lies 46 meV per atom below the crystal."]}, "run_times": {"this_property": ["Our DFT code, r²SCAN+rVV10 single point with density of states, 2 runs (8 atoms, 9×9×9 k-mesh, 16×16×16 k-mesh for the density of states): 56 to 57 s each on 16 vCPUs (Intel Xeon).", "Of these, the runs added for the analysis of the shells (methods run: r²SCAN+rVV10) used 15 vCPU-minutes.", "Of these, the runs added for the analysis of the Fermi level (methods run: r²SCAN+rVV10) used 15 vCPU-minutes.", "A calculation may also rest on runs that weren't added for it."]}}